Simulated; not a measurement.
{"material": "amorphous Hf₇₄Lu₁₈Ti₈ oxide", "family": "amorphous high-κ oxides", "design": {"base": "Hf", "second": "Ti", "second_percent": 8, "third": "Lu", "third_percent": 18, "fourth": null, "fourth_percent": 0, "nitrogen": 0}, "nominal_atomic_percent": {"Hf": 25.43, "Lu": 6.19, "O": 65.64, "Ti": 2.75}, "method": "One cell of this glass, which learned potentials quenched from the melt and DFT then relaxed. One cell's values scatter about the glass's. Springs kept the hot anions from pairing. So fast a quench leaves more disorder than a real glass has, and the composition may really crystallise or unmix. VASP then calculated the cells in r²SCAN+rVV10 at one k-point, without spin. A cell counts as relaxed if no force is over 0.15 eV/Å. A learned potential proposes how the ions follow a strain or a field, and directions in which it slides are pinned. That can leave one cell's modulus a fifth too high. The moduli are Voigt's averages, an upper bound. Neighbours are counted within 1.32 times the cation's usual distance to its three nearest anions, and their means are over the cations. The mean bond length averages each kind of bond's median. The formation energy is from the elements' crystals and molecules, whose runs had their own cutoff and k-meshes, with no correction. The electrons' responses are plain r²SCAN's. The spectrum is of independent electrons on a finer mesh, with the empty bands raised by HSE06's shift. Tauc's line is fitted where α is 30,000 to 200,000 per cm, and no gap is given where it ends well below the cells' lowest transitions. The index is at 633 nm, from ε∞ in a finite field, with that spectrum's dispersion.", "check_against_measurements": {"summary": "Against measurements on dense films and bulk glasses of oxides and oxynitrides, this method's mean error, and its root-mean-square error in a change, were: density 1% low and 5% (45 cases); Young's modulus 18% low and 21% (29 cases); index 1% high and 3% (34 cases); dielectric constant κ 3% low and 37% (76 cases); Tauc gap 13% low and 23% (31 cases, and 1 with no value). Over amorphous materials of all sorts, they were 1% high and 2% for 50 bond lengths, and 1% high and 13% for 53 coordination numbers. No formation energy or thermal conductivity was compared.", "properties": {"density": {"bar": "met", "least_change_taken_as_resolved": "12%"}, "Young's modulus": {"bar": "missed, with an error in a change of 21% (23% among films), against a bar of 11% and 64% for predicting no change", "least_change_taken_as_resolved": "26%"}, "refractive index": {"bar": "missed, with an error in a change of 4.1% among films, against a bar of 3.5% and 19% for predicting no change", "least_change_taken_as_resolved": "7%"}, "dielectric constant κ": {"bar": "missed, with an error in a change of 37% (45% among films), against a bar of 15% and 90% for predicting no change", "least_change_taken_as_resolved": "57%"}, "Tauc gap": {"bar": "missed, with an error in a change of 23%, against a bar of 9% and 39% for predicting no change", "least_change_taken_as_resolved": "26%"}, "mean bond length": {"bar": "missed, with an error in a change of 2.7% among films, against a bar of 2% and 22% for predicting no change", "least_change_taken_as_resolved": "4%"}, "mean coordination number": {"bar": "missed, with an error in a change of 13% (15% among films), against a bar of 10% and 69% for predicting no change", "least_change_taken_as_resolved": "17%"}}}, "atoms_in_the_cell": {"Hf": 25, "Lu": 6, "O": 65, "Ti": 3}, "density_g_per_cm3": 9.568, "youngs_modulus_gpa": 165.212, "mean_coordination": 6.735, "mean_bond_length_angstrom": 2.141, "formation_energy_ev_per_atom": -3.748, "static_dielectric_constant": 23.205, "refractive_index": 2.148, "bulk_modulus_gpa": 162.506, "shear_modulus_gpa": 62.084, "electronic_dielectric_constant": 4.472, "hse06_gap_between_levels_at_gamma_ev": 4.501, "failures": [], "structure_from_the_learned_potential": {"cubic_cell_side_angstrom": 10.543, "positions_angstrom": {"Hf": [[7.131, 10.065, 3.427], [2.759, 1.677, 4.305], [8.651, 0.738, 6.027], [0.6, 1.636, 9.409], [3.031, 10.148, 7.305], [2.691, 8.847, 4.155], [10.208, 8.816, 8.69], [1.335, 9.815, 1.183], [7.983, 8.099, 6.068], [8.157, 2.95, 8.568], [10.023, 8.085, 3.362], [8.192, 4.982, 5.247], [3.174, 6.199, 2.313], [4.758, 7.128, 7.081], [10.291, 1.537, 3.142], [9.431, 5.814, 8.283], [1.385, 7.25, 6.674], [3.638, 4.68, 5.244], [0.269, 3.175, 6.218], [7.884, 8.291, 0.408], [4.27, 7.816, 10.238], [7.398, 1.456, 0.721], [2.374, 2.883, 1.173], [4.452, 0.273, 1.546], [4.372, 2.0, 9.182]], "Lu": [[2.436, 5.058, 8.968], [8.629, 4.788, 1.269], [6.197, 6.964, 3.022], [6.589, 10.039, 8.56], [5.937, 3.253, 3.27], [5.885, 4.872, 10.302]], "O": [[8.067, 10.253, 10.252], [5.583, 0.642, 10.381], [7.272, 5.028, 3.43], [4.411, 4.813, 3.252], [3.314, 0.005, 5.335], [0.692, 10.214, 9.778], [3.234, 8.181, 6.069], [4.842, 6.412, 1.173], [5.181, 5.915, 5.604], [4.04, 7.616, 3.479], [10.193, 5.449, 10.334], [3.911, 3.78, 10.291], [9.887, 7.398, 6.922], [3.275, 9.243, 0.669], [8.678, 9.69, 7.457], [6.121, 1.144, 2.425], [0.855, 7.072, 8.791], [9.12, 2.259, 10.167], [0.854, 1.184, 4.896], [6.746, 3.47, 5.517], [2.142, 5.549, 4.136], [10.366, 8.306, 0.517], [8.684, 7.555, 9.231], [1.623, 7.857, 2.333], [2.516, 6.598, 0.111], [4.677, 3.219, 7.447], [7.329, 6.446, 1.049], [2.909, 5.829, 6.945], [4.491, 2.626, 4.892], [2.219, 3.233, 5.74], [1.514, 2.907, 3.14], [8.292, 8.607, 2.385], [6.261, 8.455, 7.158], [1.708, 4.885, 1.621], [1.427, 3.336, 9.899], [8.775, 6.935, 4.526], [10.178, 6.182, 2.345], [10.046, 1.793, 7.646], [10.268, 4.712, 4.919], [7.706, 6.185, 6.79], [9.263, 2.312, 4.938], [5.768, 9.237, 2.089], [9.8, 3.514, 2.518], [8.94, 4.051, 7.056], [2.341, 1.298, 8.203], [3.809, 8.667, 8.46], [3.146, 1.254, 0.146], [6.136, 8.427, 9.978], [7.917, 4.818, 9.382], [6.593, 8.434, 4.549], [3.848, 2.169, 2.436], [6.82, 0.741, 5.107], [0.944, 8.045, 4.838], [6.911, 3.444, 1.286], [1.19, 9.226, 7.336], [0.645, 4.767, 7.615], [0.167, 9.987, 2.815], [7.315, 1.498, 7.42], [0.819, 1.39, 1.179], [6.354, 2.752, 9.46], [8.911, 9.675, 4.78], [4.693, 6.16, 8.908], [8.523, 0.922, 2.357], [2.765, 10.466, 2.847], [4.879, 0.617, 7.67]], "Ti": [[0.562, 4.665, 3.23], [5.715, 2.214, 6.325], [0.69, 6.635, 0.628]]}}, "structure_relaxed_by_dft": {"cubic_cell_side_angstrom": 10.513, "positions_angstrom": {"Hf": [[7.188, 9.971, 3.413], [2.827, 1.744, 4.344], [8.62, 0.733, 5.989], [0.465, 1.668, 9.414], [2.954, 10.092, 7.268], [2.637, 8.812, 4.122], [10.063, 8.861, 8.751], [1.389, 9.837, 1.167], [7.978, 8.065, 6.033], [8.007, 3.024, 8.338], [10.054, 8.014, 3.307], [8.221, 4.944, 5.327], [3.143, 6.213, 2.226], [4.784, 7.144, 6.981], [10.303, 1.545, 3.157], [9.437, 5.859, 8.339], [1.34, 7.204, 6.709], [3.642, 4.764, 5.149], [0.31, 3.174, 6.158], [7.665, 8.227, 0.525], [4.234, 7.73, 10.133], [7.489, 1.343, 0.715], [2.361, 2.875, 1.211], [4.497, 0.178, 1.52], [4.125, 1.954, 9.235]], "Lu": [[2.688, 4.853, 8.739], [8.655, 4.67, 1.118], [6.097, 6.673, 3.193], [6.545, 10.035, 8.496], [5.858, 3.077, 3.167], [5.842, 4.821, 10.263]], "O": [[8.09, 10.149, 10.196], [5.589, 0.774, 10.329], [7.197, 4.713, 3.635], [4.449, 4.836, 3.172], [3.218, 0.036, 5.318], [0.624, 10.246, 9.782], [3.209, 8.196, 6.026], [4.838, 6.394, 1.12], [5.249, 6.0, 5.424], [4.028, 7.625, 3.427], [10.206, 5.321, 10.248], [3.936, 3.679, 10.456], [9.829, 7.404, 6.969], [3.304, 9.135, 0.669], [8.62, 9.645, 7.429], [6.137, 1.031, 2.406], [0.747, 7.153, 8.923], [8.957, 2.303, 10.042], [0.837, 1.309, 4.964], [6.779, 3.639, 6.355], [2.148, 5.548, 4.025], [10.449, 8.318, 0.579], [8.624, 7.524, 9.349], [1.651, 7.815, 2.331], [2.554, 6.485, 0.005], [4.055, 3.344, 7.592], [7.328, 6.331, 1.204], [3.015, 5.887, 6.802], [4.614, 2.747, 5.032], [2.249, 3.307, 5.631], [1.528, 2.868, 3.136], [8.42, 8.656, 2.355], [6.219, 8.523, 7.022], [1.711, 4.845, 1.574], [1.538, 3.259, 9.798], [8.729, 6.843, 4.493], [10.152, 6.136, 2.284], [9.984, 1.835, 7.602], [10.29, 4.706, 4.875], [7.659, 6.204, 6.823], [9.188, 2.413, 4.971], [5.973, 9.141, 1.852], [9.786, 3.477, 2.473], [9.134, 4.153, 7.102], [2.263, 1.217, 8.254], [3.801, 8.629, 8.38], [3.06, 1.106, 0.274], [6.068, 8.375, 9.847], [7.876, 4.796, 9.371], [6.589, 8.374, 4.469], [3.884, 2.17, 2.488], [6.923, 0.803, 4.966], [0.919, 7.943, 4.861], [6.863, 3.318, 1.145], [1.147, 9.183, 7.385], [0.799, 5.039, 7.5], [0.323, 9.964, 2.895], [7.275, 1.348, 7.436], [0.741, 1.437, 1.174], [6.062, 2.915, 8.94], [8.935, 9.612, 4.769], [4.714, 6.093, 8.793], [8.568, 0.896, 2.342], [2.853, 10.432, 2.828], [4.779, 0.715, 7.661]], "Ti": [[0.536, 4.688, 3.166], [5.528, 2.455, 6.755], [0.728, 6.632, 0.43]]}}, "run_times": ["melt and quench on the learned potential PET-MAD-S 1.6 (with VASP's single points, to correct its pressure), 6 runs (99 atoms): 7,979 to 9,565 s each on 4 vCPUs (AMD EPYC).", "r²SCAN+rVV10 relaxation in VASP, 6 runs (99 atoms): 4,911 to 10,521 s each on 16 vCPUs (AMD EPYC, Intel Xeon).", "r²SCAN response to a field in VASP, 3 runs (99 atoms): 1,977 to 2,901 s each on 16 vCPUs (AMD EPYC).", "r²SCAN+rVV10 force constants in VASP, 3 runs (99 atoms): 1,694 to 2,156 s each on 16 vCPUs (AMD EPYC).", "r²SCAN+rVV10 elastic constants in VASP, 5 runs (99 atoms): 2,246 to 3,545 s each on 16 vCPUs (AMD EPYC, Intel Xeon).", "HSE06 levels in VASP, 3 runs (99 atoms): 319 to 462 s each on 16 vCPUs (AMD EPYC).", "r²SCAN optical spectrum in VASP, 3 runs (99 atoms): 687 to 1,214 s each on 16 vCPUs (AMD EPYC)."]}